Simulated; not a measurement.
{"formula": "NaBiMn2Cl8", "space_group": "P2/m", "property": "effective masses", "method": {"name": "r²SCAN+U+rVV10 without spin–orbit coupling or phonons, as the bare bands' conductivity masses, averaged over each edge's carriers at 300 K", "program": "The DFT code and BoltzTraP2 26.3.1"}, "notes": ["A carrier's mass is the harmonic mean over directions.", "The distance to the next band is the least at one k-point, among the states within 0.1 eV of the edge.", "Spin–orbit coupling on its heavy atoms can change the masses markedly.", "The moments are held in their order, which a real crystal may have lost at 300 K. Another order, even of nearly the same energy, can halve or double a heavy mass.", "These masses can depend strongly on the U, and with the same U two codes differed by a quarter in one of our tests. Real carriers in such a crystal may hop as small polarons, which are left out.", "The remaining notes are on the crystal's structure and ground state.", "In our tests on five chlorides and bromides, the gap in r²SCAN with a U was up to 1.5 eV too narrow.", "With spin–orbit coupling a gap in r²SCAN+U+rVV10 is usually too narrow, so it needn't be nearer the real one than the gap without.", "r²SCAN+U+rVV10 can choose the wrong magnetic order, or give one to a crystal that really has none."], "caution": "Some of these results are doubtful; see the notes after them.", "values": {"electron_mass_mₑ": 0.81, "electron_masses_by_direction_mₑ": {"along [10−1]": 0.29, "at 3° from [101]": 5.7, "along b": 22}, "electron_density_of_states_mass_mₑ": 2.5, "effective_density_of_conduction_states_at_300_K_per_cm3": 1e+20, "distance_to_the_next_conduction_band_of_its_spin_eV": 0.27, "hole_mass_mₑ": 4.0, "hole_masses_by_direction_mₑ": {"along b": 2.2, "at 13° from the normal to the bc plane": 6.1, "at 13° from c": 7.3}, "hole_density_of_states_mass_mₑ": 6.1, "effective_density_of_valence_states_at_300_K_per_cm3": 3.8e+20, "distance_to_the_next_valence_band_of_its_spin_eV": 0.0}, "structure": {"cell": {"a": 5.985, "b": 7.779, "c": 6.333, "beta": 90.22}, "sites": [["Na", "1a", 0, 0, 0], ["Bi", "1b", 0, 0.5, 0], ["Mn", "2l", 0.5, 0.2359, 0.5], ["Cl", "2m", 0.2709, 0, 0.6524], ["Cl", "2n", 0.2708, 0.5, 0.648], ["Cl", "4o", 0.2562, 0.2509, 0.1719]], "relaxed_in": "r²SCAN+U+rVV10 (U = 1.7 eV on Mn)", "starting_structure": "a calculated one from the Alexandria database"}, "ground_state": {"method": "r²SCAN+U+rVV10", "program": "dft", "energy_above_hull_meV_per_atom": 25, "magnetic_order": "antiferromagnetic"}, "notes_on_the_results": {"notes": ["The magnetic cell is twice as large as the crystal's primitive cell. That folds the bands, so the next band can be the same one, brought from another wavevector."], "on_the_method": {"known_error": "We have no test on magnets or on bands as narrow as its holes', whose masses depend strongly on the functional and the U, and whose real carriers often hop as small polarons."}}, "run_times": {"this_property": ["r²SCAN+U+rVV10 single point with band energies, 6 runs (24 atoms, 80 k-points, spin-polarised): from 37 s (bands at 33 k-points) to 4.5 min (bands at 260 k-points) on 16 vCPUs (Intel Xeon), summing to 15 min.", "BoltzTraP2, band interpolation and Boltzmann transport (24 atoms, 14 bands, 751 irreducible k-points): 20 s on 4 vCPUs (AMD EPYC).", "Together these used 4.1 vCPU-hours."]}}